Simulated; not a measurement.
{"formula": "PuSn2", "space_group": "I4_1/amd", "property": "a calculation that gave no result", "of": {"calculation": "a slab", "settings": {"faces": 3, "most_electrons": 2100, "hybrid_electrons": 1200, "states": true, "thickness": 12, "hybrid": false}, "face": "(1 0 1)", "cut": "1 of 2"}, "method": {"name": "a slab, for the crystal as relaxed in r²SCAN", "program": "dft"}, "notes": ["The remaining notes are on the crystal's structure and ground state.", "A partly filled 5f shell has several states in r²SCAN, and a calculation can end in one that is up to 0.1 eV per atom above the lowest, with another gap and another ranking of the magnetic orders. In our tests, r²SCAN's volumes for metals with moments on plutonium ran from 6% too small to 10% too large.", "The ground state's moments on plutonium are the spins alone, without the orbital moments that spin–orbit coupling brings. The real moments on plutonium, and their order, may be quite different, and in many such metals they vanish.", "DFT can miss strong correlation in the 5f bands of plutonium, so the real states at the Fermi level may be quite different.", "r²SCAN can give a metal moments that are too large, or that the real one lacks, and can choose the wrong order."], "caution": "The crystal's structure or ground state is in some doubt; see the notes after the results.", "structure": {"origin_choice": 2, "cell": {"a": 4.613, "c": 29.579}, "sites": [["Pu", "8e", 0, 0.25, 0.2995], ["Sn", "8e", 0, 0.25, 0.1236], ["Sn", "8e", 0, 0.25, 0.7879]], "relaxed_in": "r²SCAN", "starting_structure": "a calculated one from the Materials Project"}, "ground_state": {"method": "r²SCAN", "program": "dft", "energy_above_hull_meV_per_atom": 10, "magnetic_order": "antiferromagnetic"}, "notes_on_the_results": {"notes": ["The slab of (1 0 1) gave no values. A run needed more time or memory than it was given.", "The remaining notes are on the crystal's structure and ground state.", "In its magnetic order, a distortion strains the crystal by up to 0.5% and shifts atoms by up to 0.03 Å, which is averaged out in the structure that is given."]}, "run_times": {"this_calculation": ["The learned potential PET-OMat, first guess at the structure, which DFT may not use (24 atoms): 11 s on 4 vCPUs (AMD EPYC).", "The learned potential PET-OMat, screening and relaxations of candidate slabs, 3 runs (at most 96 atoms): from 65 s (1 face) to 2.5 min (9 faces) on 16 vCPUs (AMD EPYC), summing to 4.7 min.", "r²SCAN relaxation in a fixed cell, 2 runs (24 atoms, 32 k-points, spin-polarised, cell with vacuum, 4 steps): 6.5 to 8.2 min each on 16 vCPUs (AMD EPYC).", "r²SCAN relaxation in a fixed cell, 2 runs (48 atoms, 24 k-points, spin-polarised, cell with vacuum, 5 steps): 5.8 to 6.7 h each on 32 vCPUs (AMD EPYC).", "r²SCAN single point, 2 runs (24 atoms, 72 k-points, spin-polarised, cell with vacuum): 6.2 to 7.5 min each on 16 vCPUs (AMD EPYC).", "r²SCAN single point (24 atoms, 360 k-points, spin-polarised): 7.7 min on 32 vCPUs (AMD EPYC).", "r²SCAN relaxation in a fixed cell, with its SCF unconverged, 6 runs (48 atoms, 24 k-points, spin-polarised, cell with vacuum): 44 min to 2.8 h each on 16 vCPUs (AMD EPYC), summing to 8.4 h.", "r²SCAN relaxation in a fixed cell, out of memory, 2 runs (48 atoms, 24 k-points, spin-polarised, cell with vacuum): 7 to 11 s each on 32 vCPUs (AMD EPYC).", "r²SCAN single point, with its SCF unconverged, 4 runs (48 atoms, 48 k-points, spin-polarised, cell with vacuum): 52 to 92 min each on 32 vCPUs (AMD EPYC), summing to 4.9 h.", "r²SCAN single point, out of memory, 2 runs (48 atoms, 48 k-points, spin-polarised, cell with vacuum): 4 to 6 s each on 32 vCPUs (AMD EPYC).", "Together these used 704 vCPU-hours."]}}